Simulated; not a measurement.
{"formula": "Ba2TiGe2O8", "space_group": "P4bm", "property": "band gap", "method": {"name": "HSE06, without phonons or spin–orbit coupling, but for the values that name the coupling", "program": "dft"}, "notes": ["HSE06's band edges were sought on its k-mesh, at points where the ground state's bands lie at or near their edges, and where its own levels pointed to a narrower gap. So a place that symmetry doesn't fix is usually taken from those bands, and is only rough.", "Coordinates of k are in the reciprocal axes of the conventional cell.", "The remaining notes are on the crystal's structure and ground state.", "A measured crystal that otherwise matches it is reported with a distortion to a lower symmetry, which the calculated one lacks."], "structure": {"cell": {"a": 8.762, "c": 5.366}, "sites": [["Ba", "4c", 0.172, 0.672, 0], ["Ti", "2a", 0, 0, 0.4425], ["Ge", "4c", 0.3681, 0.8681, 0.4784], ["O", "2a", 0, 0, 0.7568], ["O", "2b", 0.5, 0, 0.3416], ["O", "4c", 0.3729, 0.8729, 0.7971], ["O", "8d", 0.0807, 0.1985, 0.3297]], "relaxed_in": "r²SCAN", "starting_structure": "a calculated one from the Materials Project"}, "values": {"band_gap_eV": 5.61, "gap_type": "indirect", "valence_top_at": "near k = (0.25, 0.25, 0)", "conduction_bottom_at": "Γ", "least_direct_gap_eV": 5.67, "least_direct_gap_at": "Γ", "band_gap_with_spin_orbit_eV": 5.62}, "ground_state": {"method": "r²SCAN", "program": "dft", "energy_above_hull_meV_per_atom": 9, "band_gap_eV": 4.5, "magnetic_order": "none"}, "notes_on_the_results": {"notes": ["At their nearest, the two edges' k-points lie 0.25 Å⁻¹ apart.", "The gap with spin–orbit coupling is HSE06's, plus the 0.01 eV that the coupling adds to the gap in r²SCAN on this structure."], "on_the_method": {"known_error": "In our tests on 35 oxides of early transition metals to which it gave over 4 eV, HSE06's gap was always wider than the measured one, mostly an edge of absorption, by 1.0 eV on average."}}, "run_times": {"this_property": ["HSE06 single point with band energies (26 atoms, 16 k-points, bands at 5 k-points): 53 s on 16 vCPUs (AMD EPYC).", "r²SCAN+SOC single point with band energies (26 atoms, 24 k-points, with a search for the band edges over many further k-points): 72 s on 16 vCPUs (AMD EPYC).", "Together these used 33 vCPU-minutes.", "Of these, the runs added for a study of the band edges with spin–orbit coupling (methods run: r²SCAN+SOC) used 19 vCPU-minutes.", "A calculation may also rest on runs that weren't added for it."]}}